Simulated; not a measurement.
{"formula": "Mn3Fe(PO4)4", "space_group": "Pm", "property": "dielectric response", "method": {"name": "r²SCAN+U (U = 1.7 eV on Mn and 2.5 eV on Fe) finite displacements for the vibrations and the Born charges, by forces and Berry phases, and HSE06 perturbation theory for the electronic permittivity, at 0 K, in its magnetic order", "program": "dft", "known_error": "In our tests of this method on magnetic insulators in which HSE06 gave a value, most of them with a U, the electronic permittivity was typically 5% from the measured one (12 crystals, whose mean errors reached 10%), and the static one typically 7% (15, many measured at room temperature, whose mean errors reached 21%)."}, "notes": ["Perturbation theory here doesn't take r²SCAN with spin, so the electronic permittivity is HSE06's, on the same structure.", "The indices and the reflectance, at normal incidence, hold well below the gap and above the vibrations, and the polarisability is by Clausius and Mossotti's relation. A single permittivity is a mean over directions, and the single index and the reflectance follow from the mean electronic permittivity. The principal indices are listed lowest first, and the birefringence is their spread.", "Tensors have x along a and y in the plane of a and b, and a Born tensor is that of the atom at its site's listed position, with a row for each direction of the field. An element's sites are numbered in the structure's order.", "The listed frequencies are harmonic, at Γ and transverse, with each degenerate set given once. Stability away from Γ wasn't calculated.", "The static permittivity is for a cell that keeps its shape, so it leaves out any part from a piezoelectric strain.", "The remaining notes are on the crystal's structure and ground state.", "In our tests on oxides, the gap in r²SCAN with a U missed measured ones by 0.5 eV on average, and was about as often too wide as too narrow.", "r²SCAN+U can choose the wrong magnetic order, or give one to a crystal that really has none."], "caution": "Some of these results are doubtful; see the notes after them.", "structure": {"cell": {"a": 4.802, "b": 5.904, "c": 9.708, "beta": 90.39}, "sites": [["Mn", "1a", 0, 0, 0], ["Mn", "1a", 0.3394, 0, 0.4976], ["Mn", "1b", 0.498, 0.5, 0.9293], ["Fe", "1b", 0.859, 0.5, 0.4364], ["P", "1a", 0.5169, 0, 0.8113], ["P", "1a", 0.8141, 0, 0.3116], ["P", "1b", 0.023, 0.5, 0.1168], ["P", "1b", 0.3145, 0.5, 0.6214], ["O", "1a", 0.1303, 0, 0.3362], ["O", "1a", 0.2027, 0, 0.8361], ["O", "1a", 0.5646, 0, 0.6556], ["O", "1a", 0.7671, 0, 0.1558], ["O", "1b", 0.0745, 0.5, 0.2711], ["O", "1b", 0.2557, 0.5, 0.7755], ["O", "1b", 0.6242, 0.5, 0.5967], ["O", "1b", 0.7079, 0.5, 0.0912], ["O", "2c", 0.1678, 0.2964, 0.0462], ["O", "2c", 0.1628, 0.2987, 0.548], ["O", "2c", 0.6649, 0.2034, 0.8805], ["O", "2c", 0.6707, 0.2046, 0.3821]], "relaxed_in": "r²SCAN+U (U = 1.7 eV on Mn and 2.5 eV on Fe)", "starting_structure": "a calculated one from the Alexandria database"}, "values": {"static_permittivity": 9.22, "electronic_permittivity": 3.56, "ionic_permittivity": 5.66, "refractive_index": 1.89, "principal_refractive_indices": [1.81, 1.908, 1.941], "birefringence": 0.131, "reflectance_below_the_gap": 0.094, "electronic_polarisability_Å3_per_formula_unit": 30.3, "static_permittivity_tensor": [[7.9, 0, -0.01], [0, 11.5, 0], [-0.01, 0, 8.23]], "electronic_permittivity_tensor": [[3.29, 0, 0.07], [0, 3.64, 0], [0.07, 0, 3.76]], "born_charges_e": [{"site": "Mn1", "mean": 3.57, "tensor": [[3.06, 0, -0.17], [0, 3.95, 0], [-0.63, 0, 3.71]]}, {"site": "Mn2", "mean": 3.61, "tensor": [[3.17, 0, 0.16], [0, 3.85, 0], [0.65, 0, 3.8]]}, {"site": "Mn3", "mean": 3.53, "tensor": [[3.12, 0, 0.34], [0, 3.89, 0], [0.6, 0, 3.59]]}, {"site": "Fe", "mean": 3.77, "tensor": [[3.42, 0, -0.14], [0, 3.98, 0], [-0.56, 0, 3.91]]}, {"site": "P1", "mean": 4.26, "tensor": [[3.68, 0, 0.76], [0, 4.3, 0], [-1.2, 0, 4.81]]}, {"site": "P2", "mean": 4.19, "tensor": [[3.7, 0, -0.75], [0, 4.22, 0], [1.19, 0, 4.63]]}, {"site": "P3", "mean": 4.24, "tensor": [[3.83, 0, -0.52], [0, 4.31, 0], [1.06, 0, 4.58]]}, {"site": "P4", "mean": 4.08, "tensor": [[3.7, 0, 0.73], [0, 3.58, 0], [-0.66, 0, 4.96]]}, {"site": "O1", "mean": -1.75, "tensor": [[-2.42, 0, -0.66], [0, -1.01, 0], [-1.49, 0, -1.84]]}, {"site": "O2", "mean": -1.76, "tensor": [[-2.39, 0, 0.66], [0, -0.99, 0], [1.49, 0, -1.89]]}, {"site": "O3", "mean": -2.08, "tensor": [[-1.2, 0, -0.61], [0, -1.08, 0], [-0.16, 0, -3.96]]}, {"site": "O4", "mean": -2.02, "tensor": [[-1.25, 0, 0.59], [0, -1.02, 0], [0.19, 0, -3.8]]}, {"site": "O5", "mean": -2.04, "tensor": [[-1.18, 0, 0.23], [0, -1.18, 0], [0.19, 0, -3.76]]}, {"site": "O6", "mean": -1.95, "tensor": [[-1.23, 0, -0.65], [0, -0.94, 0], [-0.28, 0, -3.69]]}, {"site": "O7", "mean": -1.87, "tensor": [[-2.66, 0, 0.89], [0, -1.05, 0], [1.15, 0, -1.91]]}, {"site": "O8", "mean": -1.77, "tensor": [[-2.51, 0, -0.75], [0, -1.0, 0], [-1.47, 0, -1.81]]}, {"site": "O9", "mean": -2.02, "tensor": [[-1.57, 0.04, 0.43], [0.03, -3.15, -0.75], [0.22, -0.32, -1.35]]}, {"site": "O10", "mean": -2.02, "tensor": [[-1.67, 0.03, -0.53], [0.27, -2.92, -0.5], [-0.34, -0.35, -1.47]]}, {"site": "O11", "mean": -2.01, "tensor": [[-1.55, -0.07, -0.48], [-0.06, -3.07, -0.73], [-0.2, -0.37, -1.4]]}, {"site": "O12", "mean": -1.95, "tensor": [[-1.62, 0, 0.53], [0.03, -2.78, -0.68], [0.28, -0.34, -1.44]]}], "infrared_active_frequencies_cm-1": [34, 74, 94, 117, 143, 144, 158, 168, 173, 179, 188, 200, 218, 225, 228, 230, 235, 239, 241, 245, 257, 289, 299, 303, 308, 312, 316, 317, 339, 350, 370, 375, 395, 398, 402, 421, 427, 496, 502, 504, 515, 523, 532, 543, 548, 580, 589, 597, 601, 642, 654, 676, 680, 904, 925, 958, 964, 970, 978, 990, 993, 999, 1020, 1034, 1052, 1070, 1093, 1109, 1195], "permittivity_that_each_adds": [0.0, 0.01, 0.13, 0.09, 0.05, 0.16, 0.08, 0.41, 0.03, 0.03, 0.03, 0.01, 0.11, 0.19, 0.54, 0.16, 0.02, 0.05, 0.09, 0.03, 0.38, 0.01, 0.01, 0.2, 0.0, 0.0, 0.13, 0.0, 0.02, 0.24, 0.46, 0.0, 0.04, 0.05, 0.0, 0.12, 0.21, 0.0, 0.15, 0.01, 0.0, 0.07, 0.1, 0.0, 0.0, 0.04, 0.01, 0.02, 0.0, 0.07, 0.0, 0.07, 0.0, 0.19, 0.17, 0.02, 0.02, 0.01, 0.01, 0.02, 0.07, 0.05, 0.17, 0.08, 0.0, 0.1, 0.08, 0.03, 0.0], "other_optical_frequencies_cm-1": [], "highest_polar_longitudinal_frequency_cm-1": 1221}, "ground_state": {"method": "r²SCAN+U", "program": "dft", "energy_above_hull_meV_per_atom": 14, "magnetic_order": "ferrimagnetic", "kind_of_order_is_decided_in_this_method": false}, "notes_on_the_results": {"notes": ["Of the 5.66 that the ions add to the mean permittivity, 0.54 comes from the vibration at 228 cm⁻¹ (kinetic energy 62% O, 17% Mn and 13% Fe) and 0.46 from that at 370 cm⁻¹ (54% O, 24% Mn and 16% Fe). The lowest vibration that adds 0.1 or more is at 94 cm⁻¹ (61% O and 20% Fe), and adds 0.13. The polar vibrations' mean frequency, weighted by what each adds and taken over inverse squares, is 244 cm⁻¹.", "The lowest optical vibration's kinetic energy is 69% O, 18% P and 13% Mn, and the highest one's 61% O and 39% P.", "The stiffness against its softest strain is too small, or too uncertain, to tell whether the structure is mechanically stable.", "Where the gap without exact exchange is narrow or closed, as it is here, HSE06's electronic permittivity can be far off.", "For comparison, the crystal was relaxed again and calculated wholly in PBEsol, with a U of 3.5 eV on Fe and 3.9 eV on Mn. Its volume there is 1.3% larger. Its gap on the k-mesh is then 1.06 eV. That gives a mean electronic permittivity of 4.51 and a static one of 10.6, with the lowest vibration at 28 cm⁻¹. That relaxation, and any run in PBEsol with phonons or Berry phases, count in this record's times, but not in its values.", "The remaining notes are on the crystal's structure and ground state.", "The magnetic order is undecided, since the lowest states are too close to rank with confidence."]}, "run_times": {"this_property": ["r²SCAN+U finite-difference Γ-point phonons with their ground state (24 atoms, 80 k-points, spin-polarised): 32 min on 16 vCPUs (Intel Xeon).", "r²SCAN+U single point with Berry-phase polarisation, 89 runs (24 atoms, 224 k-points, spin-polarised): 26 s to 2.6 min each on 16 vCPUs, summing to 2.0 h.", "HSE06 single point (24 atoms, 36 k-points, spin-polarised): 12 min on 16 vCPUs (Intel Xeon).", "HSE06 DFPT permittivity and Born charges with their ground state (24 atoms, 36 k-points, further k-points of its own for the field's response, spin-polarised): 10 min on 32 vCPUs (Intel Xeon).", "PBEsol+U single point, 4 runs (24 atoms, spin-polarised): from 17 s (16 k-points, light settings) to 45 s (36 k-points) on 4 vCPUs (Intel Xeon), summing to 1.9 min.", "PBEsol+U single point (24 atoms, 128 k-points, spin-polarised): 29 s on 16 vCPUs (Intel Xeon).", "PBEsol+U search for the lowest filling of the orbitals, 2 runs (24 atoms, 12 k-points, spin-polarised, light settings): 24 to 28 s each on 4 vCPUs (Intel Xeon).", "PBEsol+U relaxation (24 atoms, 36 k-points, spin-polarised, 7 steps): 23 s on 16 vCPUs (Intel Xeon).", "PBEsol+U single point with band energies, 2 runs (24 atoms, 128 k-points, spin-polarised): 12 s (bands at 10 k-points) and 63 s (bands at 93 k-points) on 16 vCPUs.", "PBEsol+U DFPT Γ-point phonons, permittivity and Born charges with their ground state (24 atoms, 80 k-points, further k-points of its own for the field's response, spin-polarised): 8.7 min on 16 vCPUs (Intel Xeon).", "Together these used 52 vCPU-hours."]}}